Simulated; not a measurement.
{"formula": "MnP2O8", "space_group": "C2/c", "property": "lattice thermal conductivity", "of": {"temperature_K": 600}, "method": {"name": "the phonons' Boltzmann equation with three-phonon, four-phonon and isotope scattering but none by spins, and wave-like tunnelling between branches, on forces from r²SCAN+U", "program": "The DFT code, phono3py 4.13 and FourPhonon 1.3, with our own scripts for the force constants", "known_error": "In our test of r²SCAN near 300 K on 44 crystals that are bonded in three dimensions, it lay typically 13% above single crystals' measured values and 50% above polycrystals', and one in ten was off by a factor of 2. None of those was a metal or a magnet, or held hydrogen."}, "notes": ["The crystal is taken as perfectly ordered, and any mixing of its elements on one kind of site, as in a solid solution, would usually lower the conductivity, and greatly if their masses differ widely.", "The conductivity is a mean over directions, for the perfect lattice as it is at 0 K, whether or not that survives to this temperature.", "The force constants were fitted to the forces in 36 randomly displaced supercells, with Born charges found by perturbation theory with PBEsol+U, on the crystal as relaxed in that, with a U of 3.9 eV on Mn.", "The strongest bonds set the cubic forces' share, which says little of a loosely held atom.", "The carriers' medians are weighted by the heat that each mode carries, and that of the free path needn't be the product of the other two. These medians follow whichever modes still carry the heat, so more scattering can raise them.", "The carriers' speed along a direction is only its part that way, and the figures that name no direction are of the mean.", "Branches are counted from the lowest at each wavevector.", "The phonons' mesh has 270 wavevectors, and a listed mode's share of the heat is that of all its equivalent wavevectors together. The modes nearest Γ also stand for the longer waves that the mesh misses, so their shares, and those of the lowest frequencies, depend on the mesh. The four-phonon rates are sampled at random, so the lifetime and share of a mode that is scattered mostly that way can be far off.", "Tunnelling between branches is in the conductivity, and is left out of the shares of the heat and of the medians.", "An element's sites are numbered in the order in which the structure lists them.", "The heat capacity and the diffusivity too are the vibrations' alone.", "Wavevectors q are in the reciprocal axes of the conventional cell.", "The remaining notes are on the crystal's structure and ground state.", "In our tests on oxides, the gap in r²SCAN with a U missed measured ones by 0.5 eV on average, and was about as often too wide as too narrow.", "r²SCAN+U can choose the wrong magnetic order, or give one to a crystal that really has none."], "values": {"conductivity_W_per_m_K": 4.3, "conductivity_by_axis_W_per_m_K": {"a": 6.0, "b": 3.8, "c": 2.9}, "isotopically_pure_conductivity_W_per_m_K": 4.3, "conductivity_in_100_nm_grains_W_per_m_K": 3.6, "conductivity_by_axis_within_one_100_nm_grain_W_per_m_K": {"a": 5.1, "b": 3.3, "c": 2.4}, "frequency_below_which_heat_is_carried_in_100_nm_grains_cm-1": {"50%": 98, "90%": 335}, "percent_of_heat_by_the_lowest_three_branches_in_100_nm_grains": 39, "lattice_thermal_diffusivity_mm2_per_s": 1.5, "isochoric_heat_capacity_MJ_per_m3_K": 2.85, "heat_carriers": {"median_free_path_nm": 13, "median_speed_km_per_s": 3.5, "median_lifetime_ps": 3.3, "percent_of_heat_capacity_that_carries_half_the_heat": 1.3}, "heat_carriers_along_the_best_direction": {"median_speed_km_per_s": 3.1, "median_lifetime_ps": 3.2, "percent_of_heat_capacity_that_carries_half_the_heat": 0.93}, "heat_carriers_along_the_worst_direction": {"median_speed_km_per_s": 2.6, "median_lifetime_ps": 5.5, "percent_of_heat_capacity_that_carries_half_the_heat": 0.39}, "frequency_below_which_heat_is_carried_cm-1": {"50%": 85, "90%": 304}, "percent_of_heat_by_frequency_cm-1": {"0 to 50": 18, "50 to 100": 40, "100 to 150": 16, "150 to 200": 8, "200 to 250": 6, "250 to 300": 3, "300 to 350": 3, "350 to 400": 2, "over 400": 5}, "percent_of_heat_by_branch": {"1": 14, "2": 18, "3": 12, "4": 14, "5": 12, "6": 5, "7 to 66": 25}, "modes_that_carry_the_most_heat": [{"branch": 5, "at": "q = (0, 0, 1/3)", "equivalent_wavevectors": 2, "frequency_cm-1": 55, "speed_km_per_s": 6.2, "lifetime_ps": 9.7, "percent_of_heat": 2.5}, {"branch": 2, "at": "q = (1/5, 1/9, −1/3)", "equivalent_wavevectors": 4, "frequency_cm-1": 47, "speed_km_per_s": 4.3, "lifetime_ps": 12, "percent_of_heat": 2.2}, {"branch": 4, "at": "q = (1/5, 0, −1/3)", "equivalent_wavevectors": 2, "frequency_cm-1": 62, "speed_km_per_s": 5.6, "lifetime_ps": 10, "percent_of_heat": 2.0}, {"branch": 2, "at": "q = (1/5, 0, 0)", "equivalent_wavevectors": 2, "frequency_cm-1": 32, "speed_km_per_s": 4.0, "lifetime_ps": 22, "percent_of_heat": 1.9}, {"branch": 2, "at": "q = (1/5, 1/9, 0)", "equivalent_wavevectors": 4, "frequency_cm-1": 53, "speed_km_per_s": 4.5, "lifetime_ps": 9.2, "percent_of_heat": 1.8}, {"branch": 3, "at": "q = (0, 1/9, 0)", "equivalent_wavevectors": 2, "frequency_cm-1": 44, "speed_km_per_s": 5.5, "lifetime_ps": 9.8, "percent_of_heat": 1.6}, {"branch": 4, "at": "q = (0, 1/9, 1/3)", "equivalent_wavevectors": 4, "frequency_cm-1": 57, "speed_km_per_s": 4.7, "lifetime_ps": 7.2, "percent_of_heat": 1.6}, {"branch": 3, "at": "q = (0, 1/9, 1/3)", "equivalent_wavevectors": 4, "frequency_cm-1": 53, "speed_km_per_s": 4.5, "lifetime_ps": 7.3, "percent_of_heat": 1.5}], "heat_capacity_weighted_anharmonic_linewidth_percent_of_frequency": 2.9, "cubic_forces_at_classical_thermal_displacements_percent_of_harmonic": 19, "four_phonon_percent_of_heat_carrying_phonons_scattering": 24, "tunnelling_percent_of_conductivity": 16}, "structure": {"cell": {"a": 8.866, "b": 4.782, "c": 13.484, "beta": 107.4}, "sites": [["Mn", "4a", 0, 0, 0], ["P", "8f", 0.126, 0.4638, 0.3907], ["O", "8f", 0.0275, 0.2004, 0.3862], ["O", "8f", 0.0865, 0.4229, 0.7725], ["O", "8f", 0.0929, 0.3147, 0.9608], ["O", "8f", 0.2, 0.1099, 0.5863]], "relaxed_in": "r²SCAN+U (U = 1.7 eV on Mn)", "starting_structure": "a calculated one from the Alexandria database"}, "ground_state": {"method": "r²SCAN+U", "program": "dft", "energy_above_hull_meV_per_atom": 128, "magnetic_order": "antiferromagnetic"}, "notes_on_the_results": {"notes": ["The forces are those of the antiferromagnetic state that was calculated, at 0 K. Its spins then have less symmetry than the crystal, so the fit averages the force constants over their domains, and misses the harmonic forces by 0.5%. Heat that the spins carry is left out, and so is their scattering of phonons. That scattering would lower the lattice's part, above all where the spins are disordered. In our test at 300 K, MnF₂, MnO and MnTe, and NiO and Fe₂O₃ with a U, came out at 0.7 to 1.4 times their measured conductivities, but Cr₂O₃ at 3.4 times.", "The conductivity would be 31% higher without four-phonon scattering, and unchanged in the relaxation-time approximation.", "Our own correction for the longest sound waves, which phono3py's mesh samples poorly, gives 10% of the conductivity.", "The grains' walls are taken to scatter every phonon. The conductivity in grains includes 0.69 W/(m K) of tunnelling, which was calculated again with the walls' scattering added to the modes' widths. The values by axis within one grain include tunnelling.", "Tunnelling isn't calculated again for the mean values without four-phonon scattering and with one isotope of each element, but is held at 0.68 W/(m K).", "By the fitted force constants, the lowest optical mode at Γ is 54 cm⁻¹, moving the atoms mostly along b, with 50% of its kinetic energy on O (17% on O4 and 16% on O3), 25% on Mn and 25% on P; and the lowest mode of the waves that double the cell, at q = (0, 0, 1/2), is 36 cm⁻¹, moving the atoms mostly along b, with 52% of its kinetic energy on O (15% on O4 and 14% on O3), 25% on P and 23% on Mn. Under 40 cm⁻¹ the fit can be off by tens of cm⁻¹, and can hide a weak instability. A mode can be low because its atoms are heavy, so these shares needn't show which atom is held most loosely.", "A separate calculation of its harmonic spectrum, by frozen waves, found no imaginary mode at its own wavevectors."]}, "run_times": {"this_property": ["Drawing of randomly displaced supercells: 3 s on 4 vCPUs (Intel Xeon).", "r²SCAN+U single point, 40 runs (spin-polarised): from 19 s (132 atoms, 2 k-points) to 2.3 min (220 atoms, 4 k-points) on 16 vCPUs (Intel Xeon), summing to 37 min.", "PBEsol+U single point, 2 runs (44 atoms, spin-polarised): 13 s (20 k-points) and 65 s (96 k-points) on 16 vCPUs (Intel Xeon).", "PBEsol+U relaxation (44 atoms, 20 k-points, spin-polarised, 8 steps): 29 s on 16 vCPUs (Intel Xeon).", "PBEsol+U single point with band energies, 2 runs (44 atoms, 96 k-points, spin-polarised): 87 s (bands at 30 k-points) and 3.0 min (bands at 98 k-points) on 16 vCPUs (Intel Xeon).", "PBEsol+U DFPT permittivity and Born charges with their ground state (44 atoms, 30 k-points, further k-points of its own for the field's response, spin-polarised): 4.7 min on 16 vCPUs (Intel Xeon).", "phono3py and FourPhonon, phonon Boltzmann transport with three-phonon scattering and randomly sampled four-phonon processes, after a fit of force constants to given forces (22 atoms, 270 three-phonon q-points): 5.9 min on 16 vCPUs (AMD EPYC).", "Together these used 14 vCPU-hours."]}}